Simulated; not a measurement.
{"formula": "AgIn2AsS2", "space_group": "I-4m2", "property": "point defect", "of": {"defect": "interstitial H"}, "method": {"name": "HSE06 supercell at one k-point, with the atoms held where r²SCAN+rVV10 left them after a search in PBEsol, and corrected for its size", "program": "VASP 6.6.1, with our DFT code for the band gap and the permittivities, and pydefect 0.10.1 for the correction", "known_error": "Hydrogen's levels were 0.09 eV from measured ones on average in eight semiconductors."}, "notes": ["Charges from +1 to −1 were calculated, in a supercell of 54 atoms whose images lie 12.5 Å apart. There, at one mean-value k-point, away from Γ, VASP relaxed twelve defect structures with PBEsol, and then, with r²SCAN+rVV10, the best at each charge that the defect held. A relaxation stops, often at its first step in the second functional, once it is predicted to gain under 4 meV more in the first or 8 meV in the second, and that gain is counted. One that runs out of steps may have up to 50 meV left. The size correction (after Kumagai and Oba) uses a static permittivity of 9.9 to 12.2 by axis, from our DFT code's perturbation theory with r²SCAN. That functional gives this crystal a direct gap of only 0.28 eV, so the permittivity is a rough one, from a coarse k-mesh that avoids the points of high symmetry.", "A shallow level's depth isn't the hybrid's own, since the model takes its mass and permittivity from the study in r²SCAN.", "The remaining notes are on the crystal's structure and ground state.", "r²SCAN+rVV10 puts Cu's and Ag's filled d levels too high, so such a compound's gap is typically 0.6 to 1.1 eV too narrow, and can close."], "caution": "Some of these results are doubtful; see the notes after them.", "structure": {"cell": {"a": 4.153, "c": 17.762}, "sites": [["Ag", "2a", 0, 0, 0], ["In", "4e", 0, 0, 0.3378], ["As", "2c", 0, 0.5, 0.25], ["S", "4f", 0, 0.5, 0.5826]], "relaxed_in": "r²SCAN+rVV10", "starting_structure": "a calculated one, made by putting other elements into a structure from the Materials Project or the Crystallography Open Database and relaxing it with the learned potential PET-OMat"}, "values": {"host_band_gap_eV": 0.8, "stable_charges": [1, 0], "transition_levels": [{"charges": "+1/0", "above_valence_band_eV": 0.8, "below_conduction_band_eV": 0.0, "kind": "shallow donor"}]}, "ground_state": {"method": "r²SCAN+rVV10", "program": "our DFT code", "energy_above_hull_meV_per_atom": 54, "magnetic_order": "none"}, "notes_on_the_results": {"notes": ["VASP then ran HSE06 on two of the defect's structures and on the perfect cell, with the atoms held. Those are the states that were stable in r²SCAN or might become so, and the hybrid hasn't tested any other charge. The valence-band top is the perfect cell's highest level, moved by r²SCAN's step from its k-point to the true top, and the gap of 0.8 eV is HSE06's by our DFT code.", "As the Fermi level rises through the gap, the defect's charge goes from +1 to 0. (+1/0) is shallow: no deeper state of its electron was found, and a hydrogen-like model with a calculated band mass of 0.093 free-electron masses binds it by under 0.01 eV. No negative state was found to be stable in the gap.", "Counting from the valence-band top, the study from r²SCAN+rVV10's energies, in the same gap, has (+1/0) shallow, under 0.01 eV from the conduction-band bottom by a hydrogen-like model.", "At a charge of +1, it has 1 S at 1.37 Å, and one Ag atom has moved 0.7 Å away from it.", "In HSE06 some of the charge is in a band at a charge of 0, so that state is left out.", "These further numbers aren't settled. A state at a charge of 0 isn't counted, since some of the charge is in a band. If it is counted, then by HSE06's own states, at +1 and 0, (+1/0) lies 0.83 eV inside the conduction band. The energy of so spread an electron depends on the cell. At its one k-point, the perfect crystal's lowest empty level lies 1.07 eV above the conduction-band bottom, and the electron gains up to 0.09 eV by exchange with itself.", "Only its likeliest places were calculated, so a lower one may have been missed. With so narrow a gap in r²SCAN the bands are far from parabolic, so the band mass is rough, and so is a shallow level's depth. Only the nearest neighbours are listed, so longer bonds may be left out."]}, "run_times": {"this_property": ["Our DFT code, r²SCAN single point, 2 runs (6 atoms): 6 s (64 k-points) and 10 s (243 k-points) on 4 vCPUs (Intel Xeon).", "Our DFT code, r²SCAN single point with band energies, 3 runs (6 atoms, 144 k-points): from 9 s (bands at 3 k-points) to 32 s (bands at 87 k-points) on 4 vCPUs, summing to 57 s.", "Our DFT code, HSE06 single point, 2 runs (6 atoms, 147 k-points): 35 to 60 s each on 16 vCPUs (AMD EPYC).", "Our DFT code, HSE06 single point with band energies (6 atoms, 147 k-points, bands at 3 k-points): 84 s on 16 vCPUs (AMD EPYC).", "Our DFT code, r²SCAN single point with band energies (6 atoms, 147 k-points, bands at 4 k-points): 7 s on 4 vCPUs (AMD EPYC).", "Our DFT code, r²SCAN DFPT permittivity and Born charges with their ground state (6 atoms, 64 k-points): 3.4 min on 4 vCPUs (AMD EPYC).", "Our DFT code, r²SCAN DFPT Γ-point phonons with their ground state (6 atoms, 64 k-points): 12 min on 4 vCPUs (AMD EPYC).", "pydefect, finite-size charge corrections, 13 runs: 2 to 3 s each on 4 vCPUs (AMD EPYC), summing to 27 s.", "Its runs, timed or not, include those on the perfect crystal, and the semilocal search for the defect's structures."]}}